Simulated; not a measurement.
{"formula": "La6AsSe5", "space_group": "C2/m", "property": "relaxed structure and formation energy", "method": {"name": "r²SCAN+rVV10", "program": "dft"}, "notes": ["A learned potential took the relaxation's first steps, and DFT finished it. No distortion of lower symmetry was looked for, except any that an order of spins or orbitals brings, so the crystal may be unstable against one.", "The hull is built from a list of measured and predicted phases of these elements, in the same method. Most of those were relaxed by a learned potential and then loosely by DFT, which in a few left the potential's cell as it was.", "The states at the Fermi level are averaged over about 0.1 eV.", "A label such as La1 counts that element's sites, in the structure's order.", "The formation energy is relative to double hcp La, grey As and trigonal Se.", "Our list of phases has no other structure of this formula, so none was compared."], "values": {"formation_energy_eV_per_atom": -2.225, "energy_above_hull_meV_per_atom": 0, "cohesive_energy_eV_per_atom": 5.72, "band_gap_eV": 0.0, "states_at_fermi_level_per_eV_per_atom": 0.54, "unenhanced_sommerfeld_coefficient_mJ_per_K2_per_mol_of_atoms": 1.27, "density_g_per_cm3": 6.37, "volume_Å3_per_atom": 28.33, "magnetic_order": "none", "dimensions_of_bonding": 3, "is_polar": false, "nearest_neighbours_Å": {"La–As": 3.01, "La–Se": 3.05}, "neighbours": {"La1": "1 As at 3.01 Å and 5 Se (2 at 3.05, 2 at 3.06 and 1 at 3.09 Å) [LaAsSe₅ octahedron]", "La2": "1 As at 3.01 Å and 5 Se (4 at 3.05 and 1 at 3.08 Å) [LaAsSe₅ octahedron]", "As": "6 La at 3.01 Å", "Se1": "6 La (4 at 3.05 and 2 at 3.09 Å)", "Se2": "6 La at 3.05 Å", "Se3": "6 La (2 at 3.05, 2 at 3.06 and 2 at 3.08 Å)"}, "lowest_mixture_of_other_formulas": [{"formula": "La4AsSe3", "space_group": "Cmmm", "share_of_atoms": 0.667, "formation_energy_eV_per_atom": -2.197, "structure_is_from": "Alexandria"}, {"formula": "LaSe", "space_group": "Fm-3m", "share_of_atoms": 0.333, "formation_energy_eV_per_atom": -2.274, "structure_is_from": "the Materials Project"}], "energy_above_that_mixture_meV_per_atom": -3}, "structure": {"cell": {"a": 7.462, "b": 12.934, "c": 7.473, "beta": 109.48}, "sites": [["La", "4i", 0.2466, 0, 0.7533], ["La", "8j", 0.2465, 0.1643, 0.2465], ["As", "2a", 0, 0, 0], ["Se", "2d", 0, 0.5, 0.5], ["Se", "4g", 0, 0.3333, 0], ["Se", "4h", 0, 0.1676, 0.5]], "relaxed_in": "r²SCAN+rVV10", "before_relaxation": {"source": "a calculated one from the Alexandria database", "space_group": "C2/m", "cell": {"a": 7.486, "b": 12.976, "c": 7.495, "beta": 109.4}, "sites": [["La", "4i", 0.2468, 0, 0.753], ["La", "8j", 0.2467, 0.1643, 0.2468], ["As", "2a", 0, 0, 0], ["Se", "2d", 0, 0.5, 0.5], ["Se", "4g", 0, 0.3332, 0], ["Se", "4h", 0, 0.1675, 0.5]]}}, "notes_on_the_results": {"notes": ["Through its 1 As and 5 Se, each La shares edges with 12 La, and corners with 6 La (La–As/Se–La 178 to 180°).", "The relaxed crystal is itself among the listed phases, one from Alexandria.", "No lower state came from starting with parallel or opposed spins."], "on_the_method": {"known_error": "On compounds with a large volume per atom in our tests, it missed measured formation enthalpies by 0.06 eV per atom and volumes by 1.7% on average. Its competing phases and elements may have used any of our builds. Put on one zero, their energies agreed within 0.13 meV per atom in nine of ten, but about one magnetic run in fifty ended in another state."}}, "run_times": {"relaxation_and_ground_state": ["The learned potential PET-MAD, first guess at the structure, which DFT may not use (12 atoms): 19 s on 4 vCPUs (AMD EPYC).", "r²SCAN+rVV10 single point (12 atoms, 3×3×3 k-mesh, spin-polarised): 21 s on 4 vCPUs (AMD EPYC).", "r²SCAN+rVV10 single point, 10 runs: from 8 s (12 atoms, 96 k-points, light settings) to 25 s (12 atoms, 288 k-points) on 16 vCPUs (AMD EPYC), summing to 2.6 min.", "r²SCAN+rVV10 relaxation, 2 runs (12 atoms, 4 steps): 19 s (5×5×5 k-mesh) and 19 s (288 k-points) on 16 vCPUs (AMD EPYC).", "r²SCAN+rVV10 single point with band energies (12 atoms, 135 k-points, bands at 211 k-points): 26 s on 16 vCPUs (AMD EPYC).", "Together these used 62 vCPU-minutes."]}}